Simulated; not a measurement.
{"formula": "B4C", "space_group": "R-3m", "property": "the elastic constants, and the bulk, shear and Young's moduli", "method": {"name": "small strains, starting from the crystal as relaxed in optB88-vdW", "program": "VASP 6.6.1", "run_in": "optB88-vdW", "as_run": ["VASP strained the relaxed crystal, in optB88-vdW."], "in_general": "The cell is strained slightly along each independent direction, its atoms are relaxed, and the elastic constants are read from the stresses, in the ground state's own method and magnetic order. The moduli are Hill's means for a dense polycrystal at 0 K. They say how a perfect crystal gives at first, and nothing of when it yields or breaks. Our DFT code, VASP or ABINIT gives the forces and stresses, and our own scripts fit the constants to them. Outside our DFT code they also relax the atoms, and they correct VASP's stress for its cutoff.", "caveats": ["This is the ideal B₁₂(CCC) structure that was first published. Real boron carbide has mostly B₁₁C icosahedra and C–B–C chains, and a model of that is calculated apart."]}, "notes": ["VASP strained the relaxed crystal, in optB88-vdW."], "values": {"bulk_modulus_in_GPa": 225, "shear_modulus_in_GPa": 179, "Young's_modulus_in_GPa": 425}, "structure": {"cell": {"a": 5.645, "c": 12.106}, "sites": [["B", "18h", 0.1081, 0.8919, 0.3859], ["B", "18h", 0.166, 0.834, 0.1405], ["C", "3a", 0, 0, 0], ["C", "6c", 0, 0, 0.1099]], "relaxed_in": "optB88-vdW", "starting_structure": "a calculated one from the Materials Project"}, "notes_on_the_results": {"notes": ["Elastic constants in GPa (atoms relaxed under strains of about 1%, x along a and y in the plane of a and b): C₁₁ = 499, C₁₂ = 108, C₁₃ = 72.6, C₃₃ = 523, C₄₄ = 147, C₁₄ = 15.1.", "A polycrystal, by Hill's mean: bulk modulus 225 GPa, shear modulus 179 GPa, Young's modulus 425 GPa, Poisson's ratio 0.19."]}, "run_times": {"this_calculation": ["The learned potential PET-OMat, finite-difference Hessian to precondition DFT's relaxation, 5 runs (15 atoms): 11 to 13 s each on 4 vCPUs, summing to 61 s.", "VASP, optB88-vdW relaxation in a fixed cell for the elastic constants, 5 runs (15 atoms, 175 k-points): from 40 s (2 steps) to 94 s (4 steps) on 32 vCPUs, summing to 6.4 min.", "Together these used 3.5 vCPU-hours."]}}